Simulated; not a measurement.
{"formula": "Dy3GaO6", "space_group": "Cmc2_1", "property": "quasiparticle band gap", "method": {"name": "G₀W₀ from r²SCAN, without phonons or spin–orbit coupling", "program": "our DFT code", "known_error": "In our tests on five crystals with 4f electrons in the core, to which it gave 4 to 7 eV, G₀W₀ from r²SCAN lay 0.4 to 2.2 eV above the measured gap, mostly an edge of absorption, which real 4f levels can lower."}, "notes": ["The 4f electrons of Dy are held in the core, so this is the gap between the other bands, and any 4f level inside it is missed. There is no harder PAW file with that core, so every run has the usual one for Dy.", "Excitons absorb light below this gap: by some tens of meV in a covalent semiconductor, by up to several tenths of an eV in an oxide, and by 1 to 4 eV where molecular ions or separate groups, such as NO₂⁻ or VO₄³⁻, hold them.", "Our DFT code gives the quasiparticle levels, and our own scripts extrapolate them in plane waves and k-points and interpolate them onto a denser mesh of k-points.", "Coordinates of k are in the reciprocal axes of the conventional cell.", "The remaining notes are on the crystal's structure and ground state.", "Dy is calculated as trivalent, with its 4f electrons held in the core, so their moment and levels are left out. Its PAW file is pslibrary's, regenerated with an added f projector that was set by agreement with VASP."], "values": {"band_gap_eV": 5.94, "gap_type": "indirect", "valence_top_at": "zone-boundary point k = (0, 1, 0)", "conduction_bottom_at": "Γ", "least_direct_gap_eV": 6.11, "least_direct_gap_at": "Γ", "numerical_error_eV": 0.08, "quasiparticle_weight_at_valence_top": 0.78, "quasiparticle_weight_at_conduction_bottom": 0.84, "gap_between_the_same_states_in_r²SCAN_eV": 4.3, "gap_between_the_same_states_with_bare_exchange_eV": 13.6}, "structure": {"cell": {"a": 8.828, "b": 11.065, "c": 5.399}, "sites": [["Dy", "4a", 0, 0.1023, 0], ["Dy", "8b", 0.1929, 0.3948, 0.0479], ["Ga", "4a", 0, 0.3069, 0.5787], ["O", "4a", 0, 0.284, 0.2423], ["O", "4a", 0, 0.4611, 0.7208], ["O", "8b", 0.1603, 0.0163, 0.2748], ["O", "8b", 0.158, 0.2365, 0.7567]], "relaxed_in": "r²SCAN", "starting_structure": "a measured one from the Crystallography Open Database"}, "ground_state": {"method": "r²SCAN", "program": "our DFT code", "energy_above_hull_meV_per_atom": 0, "band_gap_eV": 4.3, "magnetic_order_without_4f_moments": "none"}, "notes_on_the_results": {"notes": ["On 27 k-points, with the screening and the empty bands cut off at 100 eV, G₀W₀'s gap is an unconverged 5.48 eV. Extrapolating the mesh, from 12 and 27 points, changes that by 0.00 eV. Extrapolating the basis, by runs with harder PAW files and cutoffs of up to 260 eV on a coarser mesh, and by a remainder that is fitted to higher cutoffs in small cells, changes it by +0.47 eV. An edge lies between the mesh's points, where the correction is interpolated. The numerical error is about ±0.08 eV, mostly from the basis."]}, "run_times": {"this_property": ["Our DFT code, G₀W₀@r²SCAN quasiparticle energies with their ground state, 4 runs (20 atoms): from 20 s (2 k-points, 681 bands, 100 eV screening cutoff) to 1.8 min (12 k-points, 681 bands, 100 eV screening cutoff) on 4 vCPUs (AMD EPYC), summing to 4.0 min.", "Our DFT code, G₀W₀@r²SCAN quasiparticle energies with their ground state, 2 runs (20 atoms): 34 s (2 k-points, 2,600 bands, 260 eV screening cutoff) and 38 s (3×3×3 k-mesh, 681 bands, 100 eV screening cutoff) on 16 vCPUs (AMD EPYC).", "Our DFT code, r²SCAN single point with band energies (20 atoms, 48 k-points, bands at 9 k-points): 26 s on 4 vCPUs (Intel Xeon Platinum 8375C).", "Together these used 37 vCPU-minutes."]}}